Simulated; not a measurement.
{"property": "XPS core-level shifts at a defect", "host": "bulk 2H-WS₂", "formula": "WS2", "space_group": "P6_3/mmc", "defect": "C on a site of S", "symbol": "C_S(-2)", "charge": -2, "series": ["Core-level shifts of the host's atoms around a guest on a site of S in bulk 2H-WS₂"], "method": "Every value is calculated by DFT, and not measured, in the plane-wave PAW program VASP 6.6.1. The cell has 120 sites, on the measured lattice (Schutte et al., Journal of Solid State Chemistry, 1987, doi:10.1016/0022-4596(87)90057-0), with one mean-value k-point, a cutoff of 410 eV and the PAW files C, S_GW and W_sv. The start is the lowest state of this charge in an earlier search of many sites, shapes and spins, in r²SCAN and HSE06. Its relaxation is in the meta-GGA r²SCAN, as a closed shell. That state's bonds, charges and core levels are used to choose at most three atoms, within 5.5 Å of the defect. On that structure, r²SCAN, the screened hybrid HSE06 and the GGA PBEsol give each one's binding energy as the difference of two total energies (ΔSCF), without and with a whole core hole. Its electron leaves the cell, the valence electrons relax, and the atoms and the other core electrons are held. The hole has no spin, and there is no spin–orbit coupling. Such an energy holds a constant of the PAW file, so only its shift is given, from a reference in the same supercell. Our own code aligns each cell with the perfect one by its far atoms' core levels, and takes out the potential of a charged defect's images, as Kumagai and Oba's point charges (Phys. Rev. B 89, 195205) in the crystal's calculated static permittivity. Bader charges are from critic2, with the smooth valence density summed in the whole density's basins, so they can differ from all-electron ones. The warm-ups start from neutral atoms' density, which in a charged cell draws a harmless warning from VASP's mixer (BRMIX).", "definitions": "A positive shift is to a higher binding energy. It's that between two peaks of one sample, with one Fermi level, in the limit of few defects. A defect that moves the Fermi level also moves all the peaks together, which isn't counted. A charged defect's own potential is counted, with no screening by free carriers or by a nearby defect of the other sign. The initial-state part is from the Kohn–Sham core level in the ground state, and the screening part is the rest, which is negative where the electrons screen the hole better than at the reference. The final state is the one that an SCF with a closed shell reached, and there are no satellites, widths or intensities. Few atoms lie beside a dilute defect, so a shift doesn't show that its peak could be seen. A small v is a vacancy.", "lab_check": "This method missed its lab check, whose mark was a mean miss of 25%. On 36 shifts of a host's atom with one or two known bonds changed, r²SCAN's mean miss was 0.63 eV, or 56% of the measured shifts' mean size (59% in HSE06 and 52% in PBEsol). Of the 34 that were measured at 0.3 eV or more, it gave 33 the right sign and 1 almost no shift, but it gave the smaller shift of Si–H in silicon the wrong sign. All are lines of O, C, Si, Ge or As, so no metal's line was checked, and none was measured at a lone defect in a bulk crystal. They are of the same bond at a surface, at an interface or in a film, where its strain, screening and charge differ. Our shift was too large in 13 of the 14 where our defect was charged (mostly O–H), and too small in 15 of the 22 where it was neutral. On 6 shifts between two forms of a guest, mostly in heavily doped or implanted samples, r²SCAN's mean miss was 2.55 eV (89%), with every sign right. Most of that miss is from two shifts in SiO₂ between forms of opposite charge, which it made about 2.5 times too large.", "known_error": "In our tests in r²SCAN, a cell about twice as large moved 35 shifts at 16 charged defects by a mean 0.02 eV (1.5% of their mean size) and at most 0.08, and 12 shifts at 6 neutral ones by a mean 0.04 eV (6%) and at most 0.15, at a deep defect in silicon. A cutoff of 600 eV with harder PAW files for the light elements moved 20 shifts by a mean 0.01 eV (0.7%). Like atoms' core levels in the perfect cells differ by up to 0.04 eV, and mostly by under 0.01, so a shift of under 0.1 eV means little. Searching 61 defects again, with three times the random moves, found a lower state at 7 of their 183 stable charges (4%).", "notes": ["C's own line isn't given, as this defect is the reference for C's other forms in this crystal.", "In our tests on a few gas molecules, the frozen core of this PAW file for S made S 2p shifts about 6% larger than all-electron ΔSCF's in PySCF."], "lines": [{"line": "W 4f", "atom": "W3", "which": "the W whose bonds the defect changes most, or one of several such, which is on or near a site of its own, 2.0 Å from the nearest part of the defect", "neighbours_in_r²SCAN": "1 C at 2.03 Å and 5 S at 2.41 to 2.43 Å", "Bader_charge_in_r²SCAN_e": 1.45, "against": "the line of W in the perfect crystal", "shift_eV": {"r²SCAN": -1.16, "HSE06": -1.19, "PBEsol": -1.13}, "agreement_between_methods": "The three methods agree on the sign. They span 0.06 eV, or 5% of their mean size.", "parts_in_r²SCAN_eV": {"initial_state": -1.21, "screening": 0.05}, "alignment_and_images_included_in_r²SCAN_eV": -0.61, "reference_sites_in_r²SCAN": [{"neighbours": "6 S at 2.40 Å", "Bader_charge_e": 1.38}]}, {"line": "S 2p", "atom": "S5", "which": "of the S at and around the defect, the one with the largest initial-state shift, which is on or near a site of its own, 2.8 Å from the nearest part of the defect", "neighbours_in_r²SCAN": "3 W at 2.42 to 2.43 Å and 1 C at 2.80 Å", "Bader_charge_in_r²SCAN_e": -0.7, "against": "the line of S in the perfect crystal", "shift_eV": {"r²SCAN": -1.25, "HSE06": -1.3, "PBEsol": -1.19}, "agreement_between_methods": "The three methods agree on the sign. They span 0.11 eV, or 9% of their mean size.", "parts_in_r²SCAN_eV": {"initial_state": -1.17, "screening": -0.08}, "alignment_and_images_included_in_r²SCAN_eV": -0.62, "reference_sites_in_r²SCAN": [{"neighbours": "3 W at 2.40 Å", "Bader_charge_e": -0.69}]}], "structure_in_r²SCAN": {"shape": "One C lies 0.49 Å from a 3-fold site of S, with 3 W at 2.03 Å.", "largest_force_eV_per_Å": 0.02, "triplet_above_the_closed_shell_at_this_structure_and_k_point_eV": 0.54, "nearest_and_most_shifted_atoms": {"columns": "atom, x, y and z (Å from the defect's middle), Bader charge (e), and initial-state shift (eV; S 2p and W 4f) from its own site in the perfect crystal, or for one of the defect's own atoms from its reference", "rows": ["C1 0.000 0.000 0.000 -1.10 –", "W2 1.487 0.859 -1.087 +1.45 -1.21", "W3 -1.488 0.860 -1.085 +1.45 -1.21", "W4 0.000 -1.718 -1.087 +1.44 -1.21", "S5 -0.001 -0.001 -2.798 -0.70 -1.17", "S6 3.110 0.012 0.487 -0.72 -0.94", "S7 1.566 2.688 0.488 -0.72 -0.94", "S8 -1.544 -2.701 0.488 -0.72 -0.94", "S9 -3.111 0.012 0.489 -0.72 -0.94", "S10 1.546 -2.703 0.488 -0.72 -0.94", "S11 -1.569 2.691 0.489 -0.72 -0.95", "W12 -3.144 -1.815 -1.071 +1.37 -0.81", "W13 -0.002 3.631 -1.070 +1.37 -0.80", "W14 3.145 -1.817 -1.070 +1.37 -0.80", "S15 -1.566 0.907 3.505 -0.68 -0.38", "S16 0.006 -1.815 3.504 -0.68 -0.39"]}, "primitive_cell_Å": ["3.1530 0.0000 0.0000", "-1.5765 2.7306 0.0000", "0.0000 0.0000 12.3230"], "supercell_matrix": [[0, -4, 0], [1, 0, 1], [-5, -3, 0]], "nearest_image_Å": 12.6}, "run_times": ["r²SCAN relaxation in VASP, with core levels and a triplet's single point (120 atoms): 663 s on 16 vCPUs (AMD EPYC).", "r²SCAN relaxation of the perfect cell in VASP, with core levels (120 atoms): 314 s on 16 vCPUs (AMD EPYC).", "r²SCAN single point in VASP, and its Bader charges in critic2, 2 runs (120 atoms): 245 to 283 s each on 16 vCPUs (AMD EPYC).", "r²SCAN single points without a core hole and with each, in VASP, from a semilocal warm-up, 3 runs (120 atoms): 238 to 743 s each on 16 vCPUs (AMD EPYC).", "HSE06 single point without a core hole, in VASP, from a semilocal warm-up, 2 runs (120 atoms): 916 to 1,597 s each on 16 vCPUs (AMD EPYC, Intel Xeon).", "HSE06 single point with a core hole, in VASP, from a semilocal warm-up, 4 runs (120 atoms): 984 to 2,239 s each on 16 vCPUs (AMD EPYC, Intel Xeon).", "PBEsol single points without a core hole and with each, in VASP, from a semilocal warm-up, 3 runs (120 atoms): 229 to 296 s each on 16 vCPUs (AMD EPYC, Intel Xeon).", "PBEsol single point without a core hole, in VASP, from a semilocal warm-up (120 atoms): 103 s on 16 vCPUs (AMD EPYC)."]}